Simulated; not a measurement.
{"formula": "BaMgO2", "space_group": "Cmcm", "property": "point defect", "of": {"defect": "O vacancy", "site": ["O", "4a", 0, 0, 0]}, "method": {"name": "DD-RSH-CAM supercell at one k-point, with the atoms held where r²SCAN left them after a search in PBEsol, and corrected for its size", "program": "VASP 6.6.1, with our DFT code for the band gap and the permittivities, and pydefect 0.10.1 for the correction", "known_error": "Seven anion vacancies' levels were 0.2 eV from measured ones on average."}, "notes": ["In our tests on nine oxides of Zn, Cd or main-group metals, DD-RSH-CAM's gap was always wider than the measured one, by 0.7 eV on average. So this gap may be too wide, and levels may lie nearer one edge or both than is given.", "The remaining notes are on the crystal's structure and ground state.", "The gap in r²SCAN is typically 20 to 30% too narrow, by our tests."], "caution": "Some of these results are doubtful; see the notes after them.", "values": {"host_band_gap_eV": 6.24, "stable_charges": [2, 1, 0], "further_charges_may_be_stable": true, "transition_levels": [{"charges": "+2/+1", "above_valence_band_eV": 3.41, "below_conduction_band_eV": 2.83}, {"charges": "+1/0", "above_valence_band_eV": 4.47, "below_conduction_band_eV": 1.77}]}, "structure": {"cell": {"a": 3.484, "b": 12.075, "c": 5.985}, "sites": [["Ba", "4c", 0, 0.3717, 0.25], ["Mg", "4c", 0, 0.1039, 0.25], ["O", "4a", 0, 0, 0], ["O", "4c", 0, 0.6887, 0.25]], "relaxed_in": "r²SCAN", "starting_structure": "a calculated one from the Open Quantum Materials Database"}, "ground_state": {"method": "r²SCAN", "program": "our DFT code", "energy_above_hull_meV_per_atom": 72, "magnetic_order": "none"}, "notes_on_the_results": {"notes": ["Charges from +2 to 0 were calculated, in a supercell of 48 atoms whose images lie 10.0 Å apart. There, at one mean-value k-point, away from Γ, VASP relaxed eight defect structures with PBEsol, and then, with r²SCAN, the best at each charge that the defect held. A relaxation stops, often at its first step in the second functional, once it is predicted to gain under 4 meV more in the first or 8 meV in the second, and that gain is counted. One that runs out of steps may have up to 50 meV left. The size correction (after Kumagai and Oba) uses a static permittivity of 13 to 21 by axis. Of two sites it is on the one that is lowest at a charge of +2, by 0.03 eV in PBEsol. Its other charges were started only there, and on another site its levels may differ.", "VASP then ran DD-RSH-CAM on three of the defect's structures and on the perfect cell, with the atoms held. Those are the states that were stable in r²SCAN or might become so, and the hybrid hasn't tested any other charge. The valence-band top is the perfect cell's highest level, moved by r²SCAN's step from its k-point to the true top, and the gap of 6.2 eV is DD-RSH-CAM's by our DFT code. DD-RSH-CAM's share of exact exchange falls from 100% at short range to 28% at long range, which is the inverse of the crystal's electronic permittivity, and is half way between at 0.4 Å.", "As the Fermi level rises through the gap, the defect's charge goes from +2 to +1, then 0. (+2/+1) lies 3.41 eV above the valence-band top and 2.83 eV below the conduction-band bottom. (+1/0) lies 4.47 eV above the valence-band top and 1.77 eV below the conduction-band bottom. No negative state was found to be stable in the gap.", "Counting from the valence-band top, the study from r²SCAN's energies, in HSE06's gap of 4.7 eV, has (+2/+1) at 2.38 eV; (+1/0) at 3.48 eV. That puts (+2/+1) 2.31 eV and (+1/0) 1.20 eV below HSE06's conduction-band bottom.", "At a charge of +2, its 2 nearest Mg (at first 1.95 Å away) move about 0.35 Å outwards. At a charge of +1, with one unpaired electron, its 2 nearest Mg (at first 1.95 Å away) move about 0.1 Å outwards. At a charge of 0, its 2 nearest Mg (at first 1.95 Å away) move about 0.1 Å inwards.", "No run was made at a negative charge, since the search stops where PBEsol shows no level of the defect's own for more electrons, so such a state isn't ruled out.", "The remaining notes are on the crystal's structure and ground state.", "The crystal's relaxation began in space group Pnma with 16 atoms in the primitive cell, and ended within 0.03 Å of the higher symmetry of space group Cmcm.", "Another structure of this formula, one from the Materials Project in space group P3_121, lies 17 meV per atom below the crystal."]}, "run_times": {"this_property": ["Our DFT code, r²SCAN DFPT permittivity and Born charges with their ground state (8 atoms, 80 k-points, further k-points of its own for the field's response): 18 s on 4 vCPUs (AMD EPYC).", "Our DFT code, RPA@r²SCAN dielectric matrix at one q-point with its ground state (8 atoms, 6 k-points, 1,130 empty bands, 150 eV screening cutoff): 18 s on 16 vCPUs (Intel Xeon).", "Our DFT code, DD-RSH-CAM single point (8 atoms, 48 k-points): 22 s on 16 vCPUs (Intel Xeon).", "Our DFT code, DD-RSH-CAM's screened stand-in single point with band energies (8 atoms, 48 k-points, bands at 1 k-point): 23 s on 16 vCPUs (Intel Xeon).", "Our DFT code, r²SCAN single point (8 atoms, 80 k-points): 7 s on 4 vCPUs (Intel Xeon).", "Our DFT code, HSE06 single point with band energies (8 atoms, 48 k-points, bands at 1 k-point): 15 s on 16 vCPUs (Intel Xeon).", "Our DFT code, r²SCAN single point with band energies (8 atoms, 162 k-points, bands at 4 k-points): 9 s on 4 vCPUs (Intel Xeon).", "Our DFT code, r²SCAN DFPT Γ-point phonons, permittivity and Born charges with their ground state (8 atoms, 80 k-points, further k-points of its own for the field's response): 12 s on 16 vCPUs (AMD EPYC).", "pydefect, finite-size charge corrections, 9 runs: 2 to 3 s each on 4 vCPUs, summing to 20 s.", "Its runs, timed or not, include those on the perfect crystal, and the semilocal search for the defect's structures."]}}